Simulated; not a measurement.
{"formula": "Sr2CuAuSb2", "space_group": "P-6m2", "property": "orbital make-up of the electronic states", "method": {"name": "r²SCAN+rVV10, with Löwdin's projections of the states", "program": "our DFT code", "known_error": "In our tests on 61 crystals, our DFT code and VASP agreed within 0.05 eV on a centre and 1 point on a share nine times in ten, but another choice of orbitals often changes a share by 10 to 60% of itself, and typically moves a centre by 0.1 eV, or by 0.3 for an early metal's d and 0.7 for a metal's p."}, "notes": ["Our DFT code projects the states on free atoms' orbitals, made orthogonal by Löwdin's method, and our own script averages over energy, so counts and shares are approximate.", "A shell's centre is the mean energy of the middle 80% of its filled states, over all its element's atoms, and its marks are the means around their 10% and 90% points. Its count includes its share of the bonds, so a formally empty shell has one too.", "Energies are from the Fermi level, and states are counted down to −12 eV, or −17 for Sb 5s and Sb 5p. A shell may have gaps between its marks, so its centre is a mean and needn't be a level. Weight in a distant band can pull a mark far out, and the centre too.", "Densities of states are of both spins, and are converged to about 5%, except beside narrow peaks and in dips. Those at the Fermi level are averaged over about 0.1 eV, so beside a steep edge they take in its tail.", "The rest of the states lies in shells that aren't named, such as most elements' outer s, or in no orbital, as between the atoms. Most metals' empty p shells aren't projected on, so their neighbours' counts and shares take in part of that weight.", "The empty d shell of Sr is projected on for the shares, and not for the counts.", "The d shell of Sr is wide enough to take in part of the neighbours' states, so its weight at the Fermi level can be too high.", "These states are calculated without spin–orbit coupling, which would split Au 5d and Sb 5p."], "caution": "The crystal's structure or ground state is in some doubt; see the notes after the results.", "structure": {"cell": {"a": 4.615, "c": 8.723}, "sites": [["Sr", "2g", 0, 0, 0.2485], ["Cu", "1c", "1/3", "2/3", 0], ["Au", "1f", "2/3", "1/3", 0.5], ["Sb", "1d", "1/3", "2/3", 0.5], ["Sb", "1e", "2/3", "1/3", 0]], "relaxed_in": "r²SCAN+rVV10", "starting_structure": "a calculated one from the Open Quantum Materials Database"}, "values": {"filled_shells": {"Cu 3d": {"electrons_per_atom": 9.9, "centre_eV": -3.38, "lower_mark_eV": -4.0, "upper_mark_eV": -2.5}, "Au 5d": {"electrons_per_atom": 9.8, "centre_eV": -5.59, "lower_mark_eV": -6.6, "upper_mark_eV": -4.2}, "Sb 5s": {"electrons_per_atom": 1.7, "centre_eV": -10.2, "lower_mark_eV": -11.1, "upper_mark_eV": -6.1}, "Sb 5p": {"electrons_per_atom": 4.5, "centre_eV": -3.15, "lower_mark_eV": -6.0, "upper_mark_eV": -1.6}}, "states_at_the_fermi_level_per_eV_per_atom": 0.023, "mean_states_per_eV_per_atom_in_ranges_from_the_fermi_level": {"−1.5 to 0 eV": 0.1, "−0.3 to 0 eV": 0.016, "0 to 0.3 eV": 0.26, "0 to 1.5 eV": 0.45}, "shares_at_the_fermi_level_percent": {"Sr 4d": 53, "Sb 5p": 18, "Au 5d": 3, "Cu 3d": 2, "Sb 5s": 2, "the rest": 22}, "states_at_the_fermi_level_per_eV_per_atom_of_its_element": {"Sr 4d": 0.037, "Cu 3d": 0.003, "Au 5d": 0.004, "Sb 5s": 0.001, "Sb 5p": 0.013}}, "ground_state": {"method": "r²SCAN+rVV10", "program": "our DFT code", "energy_above_hull_meV_per_atom": 14, "magnetic_order": "none"}, "notes_on_the_results": {"notes": ["Within 1.5 eV of the Fermi level the density of states, per eV and atom and averaged over about 0.1 eV, is highest (0.70) at +0.40 eV. It stays above half of that from +0.18 to +1.13 eV. Within 1.5 eV of the Fermi level it is lowest (0.012) at −0.05 eV.", "The remaining notes are on the crystal's structure and ground state.", "The crystal's relaxation began in space group P3m1 with 6 atoms in the primitive cell, and ended within 0.03 Å of the higher symmetry of space group P-6m2.", "The ground state's bands, in r²SCAN+rVV10, touch or overlap only slightly, and that functional can close a real gap."]}, "run_times": {"this_property": ["Our DFT code, r²SCAN+rVV10 single point with density of states, 2 runs (6 atoms, 324 k-points, 2,312-point k-mesh for the density of states): 15 to 24 s each on 16 vCPUs (AMD EPYC).", "Of these, the runs added for the analysis of the shells (methods run: r²SCAN+rVV10) used 4.0 vCPU-minutes.", "Of these, the runs added for the analysis of the Fermi level (methods run: r²SCAN+rVV10) used 6.4 vCPU-minutes.", "A calculation may also rest on runs that weren't added for it."]}}